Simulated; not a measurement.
{"material": "amorphous SiO₂/largely crystalline HfO₂ with an oxide layer of Ho, at 3.6×10¹⁴ cations/cm²", "family": "thinner and thicker dipole layers between amorphous silica and largely crystalline hafnia", "design": {"dopant": "Ho", "codopant": null, "share": 50, "cations": 4}, "added_cations_1e14_per_cm2": {"Ho": 3.63}, "method": "Learned potentials made this structure. NEP89 quenched the two films, and PET-MAD relaxed them, and then, with every mass set to 25 u, melted the middle of the stack at 5000 K, held it at 3200 K for 4.5 ps, cooled it to 1400 K in 9 ps and then to 100 K, and relaxed it. r²SCAN in our DFT code at 500 eV (PAW, Γ point, dipole correction) then relaxed it for up to 12 steps, towards 0.12 eV/Å. Atoms tagged 0 stayed where the potentials put them, and those tagged 2 moved as one body. The undoped stacks' and crystalline oxides' values were calculated beforehand in our DFT code, with the same PAW files. A threshold shift is the vacuum step of a blank, which is the same stack with a layer of HfO₂, less this stack's. The learned potential is poor for open 4f shells, so it melted Y in place of Ho, and only the DFT relaxation tells the two apart. There Ho is trivalent, with its 4f electrons held in the core, so their levels are left out of the gap. The blank's layer has as many cations as this one. What HSE06 adds to the blank is taken from a blank with eight. No cell was tested for whether bonds still join the silica to the hafnia.", "check_against_measurements": "At this dose the method failed its check. With La, Al and Y, mean shifts from the blank were 0.165 V off, where predicting no shift gives 0.166, though the three came out in the measured order. From the stack with no layer, which wasn't the check's zero, they were 0.05 V off. The measured values were interpolated or scaled from other doses, and the other elements and quantities are unchecked at this one. No measured shift was compared for Ho.", "limits": "There is no silicon channel, gate metal or fixed charge, and the layer was put at the interface by hand. The potentials have no explicit long-range electrostatics. PET-MAD's energies favour large dipoles more than r²SCAN's do, so it probably exaggerates differences between layers. The slab's free faces can set its gap. The melt's height is fixed by an assumed volume for each oxide, which the added thickness mostly repeats.", "note": "This is one small glass. Its step scatters from glass to glass by 0.6 to 1.2 V, depending on the layer, so only the mean of many is a prediction. A state's shares are as our DFT code divides it among the atoms, and another division would give other shares.", "caution": "Some of these results are doubtful; see the notes after them.", "zero_of_the_shifts": "The blank only adds HfO₂ to HfO₂, which should shift nothing, yet its vacuum step lies 0.21 ± 0.05 V from that of the stack with no layer, for an unknown cause. So the zero of these shifts is unsure by about that much, and those from the blank were mostly more negative than the measured ones. This layer's mean shift is negative from the blank and positive from the stack with no layer, so the calculation doesn't show which way it moves a threshold.", "threshold_shift_of_all_cells_V": {"mean": -0.063, "standard_error": 0.062, "cells": 128, "mean_from_the_stack_with_no_layer": 0.15}, "r2SCAN": {"vacuum_step_hafnia_less_silica_eV": -1.234, "slab_gap_eV": 4.564, "highest_filled_state_shares": {"O": 0.95, "Si": 0.0, "Hf": 0.05, "Ho": 0.0}, "lowest_empty_state_shares": {"O": 0.4, "Si": 0.0, "Hf": 0.59, "Ho": 0.01}, "threshold_shift_V": -0.337, "largest_force_left_eV_per_angstrom": 0.072, "dopants": {"Ho": {"effective_coordination_number": 4.67, "oxygen_bond_angstrom": 2.226, "share_of_its_oxygens_on_Si": 0.5, "share_of_its_oxygens_on_Hf": 0.56}}, "Si_O_Si_bridges": 46, "oxygens_on_one_Si": 5, "O_O_bonds": 0}, "structure_from_the_learned_potentials": {"cell_angstrom": [10.5, 10.5, 28.0], "elements": "O O O O O Si Si O O O O O O O Si O O Si O O O Si Si Si Si O O Si O O O Si O Si O O O O O O O Si O O O Si O Si O O Si Si O O Si O Si O O Si Si O O O Si O Si O O Si O Si Hf Hf Hf Hf Hf O O O O Hf O O Hf O Hf Hf Hf O O O O Hf O Hf O O O O O O O O O O O O O O O Hf Hf O Hf O Hf O O O Hf O Hf O O O O Hf O Hf O Hf Hf Hf O O O O O O O O O Hf O Ho O O O Ho Ho O O Ho", "tags": "1110111100111110000111101000101100000110110110000100000100101100011000012121212121222121221112221112222122112112122122121111221111112122122122111111111111", "positions_angstrom": [[3.719, 10.204, 12.155], [2.508, 8.303, 10.795], [2.317, 4.999, 12.854], [6.349, 4.383, 5.943], [6.954, 9.021, 9.421], [3.541, 8.536, 12.011], [2.245, 6.363, 13.81], [4.923, 7.699, 11.73], [3.03, 7.819, 6.295], [0.044, 4.913, 8.673], [10.359, 0.222, 10.245], [7.504, 2.955, 12.206], [8.124, 10.28, 11.513], [6.406, 5.409, 12.114], [3.279, 1.016, 11.179], [4.617, 9.996, 6.463], [5.6, 1.878, 5.949], [1.66, 4.864, 8.729], [2.139, 3.711, 7.697], [0.722, 6.585, 14.327], [7.499, 7.731, 11.72], [5.982, 3.772, 11.85], [2.482, 9.25, 9.499], [7.954, 4.515, 6.207], [6.223, 6.796, 11.277], [3.749, 8.804, 8.644], [10.024, 2.492, 7.629], [2.183, 3.877, 6.076], [6.289, 3.327, 10.215], [4.959, 3.397, 8.022], [10.324, 9.681, 12.829], [9.058, 3.145, 11.687], [3.728, 3.622, 5.646], [8.817, 10.15, 6.343], [9.662, 0.844, 5.611], [1.021, 2.878, 5.481], [1.15, 9.013, 8.642], [2.515, 2.334, 11.852], [6.331, 6.587, 9.65], [2.187, 6.271, 8.134], [9.705, 4.371, 12.455], [2.806, 3.983, 11.628], [5.723, 0.973, 8.422], [9.388, 8.431, 10.021], [2.478, 0.298, 9.969], [6.803, 7.678, 8.494], [1.872, 5.429, 5.668], [10.202, 9.527, 9.125], [5.679, 7.827, 7.325], [2.116, 4.493, 10.241], [5.149, 3.364, 6.394], [10.038, 2.383, 6.001], [9.385, 9.998, 7.844], [8.171, 4.303, 7.822], [5.798, 0.552, 6.84], [4.529, 1.683, 10.448], [9.48, 3.697, 8.57], [8.848, 3.365, 5.461], [9.659, 1.73, 12.319], [4.233, 8.568, 7.13], [7.969, 8.893, 10.689], [9.19, 3.157, 10.067], [7.244, 10.468, 6.46], [8.555, 5.945, 5.69], [9.135, 7.288, 6.41], [4.375, 4.193, 11.518], [5.402, 2.377, 9.252], [8.223, 7.359, 7.769], [0.26, 7.228, 6.587], [1.817, 6.752, 6.623], [8.934, 8.699, 5.608], [9.732, 0.203, 11.761], [1.053, 1.339, 22.103], [5.354, 4.816, 18.375], [3.647, 3.09, 21.018], [0.052, 8.376, 18.384], [8.895, 6.589, 20.995], [6.488, 3.112, 18.528], [2.531, 4.838, 20.722], [6.435, 6.555, 18.582], [7.776, 4.84, 20.71], [2.669, 2.995, 17.32], [5.018, 3.094, 22.492], [7.46, 10.084, 22.528], [6.312, 1.338, 22.114], [9.165, 10.057, 18.808], [3.648, 6.591, 21.015], [8.018, 3.093, 17.089], [8.893, 10.089, 20.994], [2.204, 3.087, 22.539], [1.49, 1.314, 16.872], [1.646, 4.773, 16.89], [6.785, 8.334, 16.84], [6.312, 4.839, 22.112], [10.262, 3.089, 22.47], [1.057, 4.837, 22.105], [1.209, 3.067, 18.726], [8.282, 3.212, 15.043], [4.247, 4.28, 16.698], [5.057, 1.346, 20.533], [5.058, 8.34, 20.531], [7.461, 6.589, 22.526], [2.203, 6.59, 22.532], [3.939, 10.101, 18.91], [7.777, 8.339, 20.707], [10.304, 1.343, 20.513], [8.358, 6.642, 14.963], [6.702, 4.963, 16.631], [10.305, 8.343, 20.515], [1.221, 10.078, 18.724], [3.949, 1.282, 16.923], [6.314, 8.337, 22.11], [7.946, 6.66, 17.055], [7.46, 3.09, 22.528], [1.056, 8.34, 22.102], [3.881, 6.436, 18.672], [3.646, 10.092, 21.014], [5.016, 10.092, 22.486], [8.119, 10.171, 14.929], [2.202, 10.09, 22.536], [2.686, 10.101, 17.334], [9.16, 6.656, 18.777], [5.364, 1.374, 18.346], [9.192, 1.373, 16.981], [10.263, 6.59, 22.469], [5.017, 6.591, 22.491], [3.925, 3.074, 18.909], [5.391, 8.35, 18.368], [6.437, 10.167, 18.488], [2.628, 6.706, 17.054], [6.697, 1.448, 16.559], [0.144, 4.844, 18.411], [8.894, 3.09, 20.995], [0.058, 1.327, 18.428], [2.529, 1.342, 20.72], [10.305, 4.838, 20.517], [9.198, 3.14, 18.838], [2.532, 8.343, 20.722], [5.055, 4.844, 20.532], [1.184, 6.637, 18.545], [10.261, 10.095, 22.468], [7.776, 1.339, 20.717], [9.327, 8.45, 16.75], [7.918, 10.159, 16.984], [3.969, 8.412, 16.947], [9.539, 8.492, 14.477], [1.497, 8.43, 16.771], [9.339, 4.852, 16.861], [3.299, 6.118, 15.061], [7.299, 1.642, 14.111], [9.632, 4.953, 14.51], [5.58, 3.256, 13.51], [2.81, 7.79, 13.236], [5.272, 4.888, 14.891]]}, "structure_after_r2SCAN": {"cell_angstrom": [10.5, 10.5, 28.0], "elements": "O O O O O Si Si O O O O O O O Si O O Si O O O Si Si Si Si O O Si O O O Si O Si O O O O O O O Si O O O Si O Si O O Si Si O O Si O Si O O Si Si O O O Si O Si O O Si O Si Hf Hf Hf Hf Hf O O O O Hf O O Hf O Hf Hf Hf O O O O Hf O Hf O O O O O O O O O O O O O O O Hf Hf O Hf O Hf O O O Hf O Hf O O O O Hf O Hf O Hf Hf Hf O O O O O O O O O Hf O Ho O O O Ho Ho O O Ho", "tags": "1110111100111110000111101000101100000110110110000100000100101100011000012121212121222121221112221112222122112112122122121111221111112122122122111111111111", "positions_angstrom": [[3.757, 10.244, 12.109], [2.518, 8.332, 10.776], [2.406, 5.024, 12.75], [6.349, 4.383, 5.943], [6.962, 9.022, 9.426], [3.582, 8.593, 11.955], [2.44, 6.383, 13.679], [4.952, 7.746, 11.67], [3.03, 7.819, 6.295], [0.044, 4.913, 8.673], [10.347, 0.286, 10.154], [7.656, 3.142, 12.136], [8.191, 10.275, 11.526], [6.384, 5.442, 12.131], [3.293, 1.04, 11.149], [4.617, 9.996, 6.463], [5.6, 1.878, 5.949], [1.66, 4.864, 8.729], [2.139, 3.711, 7.697], [0.944, 6.593, 14.256], [7.518, 7.74, 11.706], [6.061, 3.763, 11.769], [2.481, 9.275, 9.483], [7.954, 4.515, 6.207], [6.235, 6.82, 11.261], [3.749, 8.804, 8.644], [10.024, 2.492, 7.629], [2.183, 3.877, 6.076], [6.368, 3.273, 10.171], [4.959, 3.397, 8.022], [10.567, 9.697, 12.626], [9.194, 3.172, 11.611], [3.728, 3.622, 5.646], [8.817, 10.15, 6.343], [9.662, 0.844, 5.611], [1.021, 2.878, 5.481], [1.15, 9.013, 8.642], [2.552, 2.354, 11.837], [6.351, 6.576, 9.643], [2.187, 6.271, 8.134], [10.015, 4.368, 12.224], [2.882, 3.982, 11.563], [5.723, 0.973, 8.422], [9.408, 8.435, 10.032], [2.484, 0.326, 9.942], [6.803, 7.678, 8.494], [1.872, 5.429, 5.668], [10.202, 9.527, 9.125], [5.679, 7.827, 7.325], [2.159, 4.48, 10.203], [5.149, 3.364, 6.394], [10.038, 2.383, 6.001], [9.385, 9.998, 7.844], [8.171, 4.303, 7.822], [5.798, 0.552, 6.84], [4.541, 1.704, 10.424], [9.48, 3.697, 8.57], [8.848, 3.365, 5.461], [9.666, 1.725, 12.303], [4.233, 8.568, 7.13], [7.989, 8.904, 10.685], [9.219, 3.064, 10.008], [7.244, 10.468, 6.46], [8.555, 5.945, 5.69], [9.135, 7.288, 6.41], [4.449, 4.185, 11.418], [5.414, 2.374, 9.23], [8.223, 7.359, 7.769], [0.26, 7.228, 6.587], [1.817, 6.752, 6.623], [8.934, 8.699, 5.608], [9.813, 0.222, 11.69], [1.433, 1.333, 21.707], [5.704, 4.801, 18.001], [4.028, 3.083, 20.622], [0.421, 8.378, 18.004], [9.276, 6.583, 20.599], [6.842, 3.102, 18.17], [2.911, 4.832, 20.327], [6.791, 6.55, 18.222], [8.156, 4.834, 20.314], [3.02, 2.995, 16.917], [5.398, 3.087, 22.096], [7.84, 10.077, 22.132], [6.692, 1.331, 21.718], [9.54, 10.047, 18.42], [4.028, 6.585, 20.619], [8.364, 3.086, 16.755], [9.274, 10.083, 20.598], [2.585, 3.081, 22.143], [1.836, 1.316, 16.478], [1.988, 4.776, 16.521], [7.134, 8.33, 16.484], [6.693, 4.833, 21.716], [10.643, 3.083, 22.074], [1.437, 4.83, 21.709], [1.583, 3.06, 18.34], [8.6, 3.206, 14.732], [4.59, 4.284, 16.335], [5.438, 1.339, 20.137], [5.438, 8.333, 20.135], [7.842, 6.583, 22.13], [2.583, 6.583, 22.136], [4.3, 10.109, 18.504], [8.157, 8.332, 20.311], [10.685, 1.336, 20.117], [8.616, 6.599, 14.624], [7.034, 4.958, 16.285], [10.686, 8.337, 20.119], [1.593, 10.086, 18.337], [4.305, 1.282, 16.517], [6.694, 8.33, 21.714], [8.276, 6.648, 16.728], [7.841, 3.084, 22.132], [1.437, 8.334, 21.707], [4.252, 6.444, 18.316], [4.026, 10.086, 20.618], [5.397, 10.086, 22.09], [8.416, 10.145, 14.606], [2.582, 10.084, 22.14], [3.037, 10.106, 16.931], [9.53, 6.659, 18.404], [5.704, 1.369, 17.953], [9.539, 1.367, 16.607], [10.644, 6.584, 22.073], [5.397, 6.585, 22.095], [4.282, 3.063, 18.512], [5.743, 8.353, 17.988], [6.794, 10.173, 18.121], [2.98, 6.721, 16.734], [7.038, 1.445, 16.192], [0.517, 4.838, 18.036], [9.274, 3.084, 20.599], [0.431, 1.326, 18.031], [2.91, 1.335, 20.324], [10.685, 4.831, 20.121], [9.578, 3.13, 18.458], [2.912, 8.337, 20.326], [5.436, 4.838, 20.136], [1.547, 6.635, 18.2], [10.641, 10.089, 22.072], [8.156, 1.332, 20.321], [9.665, 8.43, 16.388], [8.268, 10.151, 16.643], [4.328, 8.403, 16.567], [9.786, 8.434, 14.192], [1.851, 8.428, 16.42], [9.661, 4.849, 16.528], [3.638, 6.124, 14.774], [7.565, 1.612, 13.891], [9.921, 4.944, 14.262], [5.69, 3.165, 13.359], [2.873, 7.883, 13.195], [5.612, 4.934, 14.568]]}, "notes_on_the_results": {"known_limit": "Where our DFT code holds a lanthanide's 4f shell in the core, it uses pslibrary's PAW files with an added f projector. That projector was set by agreement with VASP, so a repeat in VASP isn't wholly independent. "}, "run_times": ["melt and quench of 2 cells with the learned potential PET-MAD, 64 runs (154 atoms): 1,901 to 5,498 s each on 4 vCPUs (AMD EPYC, Intel Xeon).", "r²SCAN relaxation in our DFT code, 128 runs (154 atoms): 103 to 530 s each on 16 vCPUs (AMD EPYC, Intel Xeon).", "HSE06 single point in our DFT code, 4 runs (154 atoms): 610 to 1,066 s each on 16 vCPUs (AMD EPYC, Intel Xeon)."]}